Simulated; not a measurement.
{"formula": "CsFeI3", "space_group": "C2/c", "property": "electric field gradients and quadrupole couplings", "method": {"name": "r²SCAN+U+rVV10 (U = 2.5 eV on Fe)", "program": "dft", "known_error": "In our tests on 74 crystals, none a known magnet or with a U, 83 quadrupole couplings lay typically 10% from the measured ones, but small ones can be far off, and in four salts with nearly degenerate d orbitals Fe's Mössbauer splittings were mostly 1.6 to 3 times too large."}, "notes": ["The gradients are for atoms at rest. Vzz is the tensor's principal value of largest size. A coupling is the size of eQVzz/h, for the isotope's tabulated quadrupole moment Q (Stone, IAEA, INDC(NDS)-0833, 2021). A site's number counts its element's sites in the structure's order.", "Spin–orbit coupling is left out, which can move the gradients at and beside I. In our tests it moved some heavy elements' by next to nothing, and Bi's in Bi₂Se₃ by over half.", "The gradients are those of the magnetic state, whose order, uneven filling of the orbitals or slight distortion can give a site a gradient or an asymmetry that the structure's symmetry forbids. Where it makes a site's atoms differ, the largest is given. An NQR line leaves out the hyperfine field of that order, which would split it.", "The remaining notes are on the crystal's structure and ground state.", "In our tests on five chlorides and bromides, the gap in r²SCAN with a U was up to 1.5 eV too narrow.", "With spin–orbit coupling a gap in r²SCAN+U+rVV10 is usually too narrow, so it needn't be nearer the real one than the gap without.", "r²SCAN+U+rVV10 can choose the wrong magnetic order, or give one to a crystal that really has none.", "With a U, an order of the d orbitals can distort a crystal far more than it really does."], "caution": "The crystal's structure or ground state is in some doubt; see the notes after the results.", "structure": {"cell": {"a": 8.067, "b": 14.073, "c": 6.804, "beta": 90.55}, "sites": [["Cs", "4e", 0, 0.3313, 0.25], ["Fe", "4a", 0, 0, 0], ["I", "4e", 0, 0.8356, 0.25], ["I", "8f", 0.246, 0.0809, 0.2618]], "relaxed_in": "r²SCAN+U+rVV10 (U = 2.5 eV on Fe)", "starting_structure": "a calculated one from the Materials Cloud three-dimensional crystals database, as copied in the data set Massive Atomic Diversity"}, "values": {"sites": {"Cs": {"Vzz_1e21_V_per_m2": 2.54, "asymmetry": 0.23, "isotope": "133Cs", "quadrupole_coupling_size_MHz": 0.211, "highest_NQR_line_MHz": 0.045}, "Fe": {"Vzz_1e21_V_per_m2": 18.3, "asymmetry": 0.13}, "I1": {"Vzz_1e21_V_per_m2": -19.2, "asymmetry": 0.58, "Vzz_axis": "along a", "isotope": "127I", "quadrupole_coupling_size_MHz": 319, "highest_NQR_line_MHz": 90.4}, "I2": {"Vzz_1e21_V_per_m2": -20.6, "asymmetry": 0.66, "Vzz_axis": "at 89° to its shortest bond (to Fe)", "isotope": "127I", "quadrupole_coupling_size_MHz": 342, "highest_NQR_line_MHz": 95.7}}}, "ground_state": {"method": "r²SCAN+U+rVV10", "program": "dft", "energy_above_hull_meV_per_atom": 0, "magnetic_order": "antiferromagnetic"}, "notes_on_the_results": {"notes": ["By Löwdin's projections, I1's p orbital along the axis of Vzz holds 1.87 electrons, and the two across it 1.79 each on average; I2's p orbital along the axis of Vzz holds 1.87 electrons, and the two across it 1.79 each on average. These counts move charge from anions to cations, so they compare only between sites with like neighbours, and to about 0.03 electron. In our tests an imbalance of under 0.2 electron followed the gradient poorly.", "The remaining notes are on the crystal's structure and ground state.", "The crystal's relaxation began in space group P6_3/mmc with 10 atoms in the primitive cell, and didn't keep that symmetry.", "The electrons with a U may settle in several states, and this is the lowest that a search found in this cell.", "The ground state's band edges weren't searched for again with spin–orbit coupling, so its gap with that may be too wide."]}, "run_times": {"this_property": ["r²SCAN+U+rVV10 single point with electric field gradients (20 atoms, 80 k-points, spin-polarised): 2.0 min on 16 vCPUs (AMD EPYC).", "r²SCAN+U+rVV10 single point (20 atoms, 80 k-points, spin-polarised): 1.8 min on 16 vCPUs (AMD EPYC).", "Together these used 60 vCPU-minutes."]}}